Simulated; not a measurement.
{"formula": "Sr2PtCu3Ge4", "space_group": "P-4m2", "property": "electric field gradients and quadrupole couplings", "method": {"name": "r²SCAN", "program": "dft", "known_error": "These runs use's own PAW data, which differ from the ground state's."}, "notes": ["The gradients are for atoms at rest. Vzz is the tensor's principal value of largest size. A coupling is the size of eQVzz/h, for the isotope's tabulated quadrupole moment Q (Stone, IAEA, INDC(NDS)-0833, 2021). A site's number counts its element's sites in the structure's order.", "Spin–orbit coupling is left out, which can move the gradients at and beside Pt. In our tests it moved some heavy elements' by next to nothing, and Bi's in Bi₂Se₃ by over half.", "We haven't compared a gradient at Pt with measurement, so the known error doesn't cover it."], "caution": "Some of these results are doubtful; see the notes after them.", "values": {"sites": {"Sr": {"Vzz_1e21_V_per_m2": -0.75, "asymmetry": 0.35, "isotope": "87Sr", "quadrupole_coupling_size_MHz": 5.53, "highest_NQR_line_MHz": 0.913}, "Pt": {"Vzz_1e21_V_per_m2": 4.61, "asymmetry": 0.0, "Vzz_axis": "along c"}, "Cu1": {"Vzz_1e21_V_per_m2": 1.16, "asymmetry": 0.0, "isotope": "63Cu", "quadrupole_coupling_size_MHz": 6.18, "highest_NQR_line_MHz": 3.09}, "Cu2": {"Vzz_1e21_V_per_m2": null}, "Ge1": {"Vzz_1e21_V_per_m2": -12.0, "asymmetry": 0.0, "isotope": "73Ge", "quadrupole_coupling_size_MHz": 57.0, "highest_NQR_line_MHz": 9.5}, "Ge2": {"Vzz_1e21_V_per_m2": -11.7, "asymmetry": 0.0, "isotope": "73Ge", "quadrupole_coupling_size_MHz": 55.3, "highest_NQR_line_MHz": 9.22}, "Ge3": {"Vzz_1e21_V_per_m2": 1.13, "asymmetry": 0.32, "isotope": "73Ge", "quadrupole_coupling_size_MHz": 5.37, "highest_NQR_line_MHz": 0.887}}}, "structure": {"cell": {"a": 4.297, "c": 10.164}, "sites": [["Sr", "2g", 0, 0.5, 0.2515], ["Pt", "1a", 0, 0, 0], ["Cu", "1b", 0.5, 0.5, 0], ["Cu", "2g", 0, 0.5, 0.6266], ["Ge", "1c", 0.5, 0.5, 0.5], ["Ge", "1d", 0, 0, 0.5], ["Ge", "2g", 0, 0.5, 0.872]], "relaxed_in": "r²SCAN", "starting_structure": "a calculated one from the Alexandria database"}, "ground_state": {"method": "r²SCAN", "program": "dft", "energy_above_hull_meV_per_atom": 45, "magnetic_order": "none"}, "notes_on_the_results": {"notes": ["In 10²¹ V/m², Vzz comes out as +0.21 (asymmetry 0.81) at Cu2. That isn't given as a value, since it changes much with the k-points.", "At Pt, a coarser mesh of k-points changes the gradient by 7%.", "By Löwdin's projections in the DFT code, Pt's d orbitals hold 9.00 electrons, and dxy + dx²−y² − (dxz + dyz)/2 − dz² is −0.02, with z along the axis of Vzz. These counts move charge from anions to cations, so they compare only between sites with like neighbours, and to about 0.03 electron. A positive imbalance makes Vzz more positive, but uneven p orbitals, which aren't counted, often outweigh it.", "The gradient at Pt is what is left of large parts that cancel.", "At Sr, Cu1, Ge1, Ge2 and Ge3, a coarser mesh of k-points may change the gradient by up to a quarter, or by 0.04 × 10²¹ V/m² where it is small.", "Where the asymmetry is near 1, Vzz's sign and axis say little."]}, "run_times": {"this_property": ["r²SCAN single point with electric field gradients (10 atoms, 2,250 k-points): 2.6 min on 4 vCPUs (Intel Xeon).", "r²SCAN single point with electric field gradients on a coarser k-mesh as a check (10 atoms, 968 k-points): 2.1 min on 4 vCPUs (Intel Xeon).", "r²SCAN single point (10 atoms, 486 k-points): 68 s on 4 vCPUs (AMD EPYC).", "Together these used 23 vCPU-minutes."]}}